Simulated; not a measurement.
{"formula": "Cr2(PO4)I", "space_group": "P2_1/c", "property": "orbital make-up of the electronic states", "method": {"name": "r²SCAN+U (U = 1 eV on Cr), with Löwdin's projections of the states", "program": "our DFT code", "known_error": "In our tests on eleven compounds of Cr to Ni, VASP's U, which acts on other orbitals than our DFT code's, gave the d states 1 to 9 points more of the valence edge, in one made the lowest empty state another band's, and moved the d states' centre up by up to 0.4 eV and the anion's p down by up to 0.6 in the five where those were compared, while another choice of orbitals often changes a share by 10 to 60% of itself."}, "notes": ["Our DFT code projects the states on free atoms' orbitals, made orthogonal by Löwdin's method, and our own script averages over energy, so counts and shares are approximate.", "A shell's centre is the mean energy of the middle 80% of its filled states, over all its element's atoms, and its marks are the means around their 10% and 90% points. Its count includes its share of the bonds, so a formally empty shell has one too.", "What a shell has below the lowest energy that is counted, as in the 2s bands of N, O and F, is left out, so its count can be short.", "Energies are from the valence-band top, and states are counted down to −12 eV. A shell may have gaps between its marks, so its centre is a mean and needn't be a level. Weight in a distant band can pull a mark far out, and the centre too.", "The U lowers the filled states of the shell that it acts on and raises the empty ones, so these figures depend on its size.", "The shares of the highest filled and the lowest empty state are means over any states that are degenerate with them. Those within 0.3 eV can differ, since a flatter band nearby can outweigh that state.", "The rest of the states lies in shells that aren't named, such as most elements' outer s, or in no orbital, as between the atoms. Most metals' empty p shells aren't projected on, so their neighbours' counts and shares take in part of that weight.", "These states are calculated without spin–orbit coupling, which would split I 5p.", "The remaining notes are on the crystal's structure and ground state.", "In our tests on oxides, the gap in r²SCAN with a U missed measured ones by 0.5 eV on average, and was about as often too wide as too narrow.", "r²SCAN+U can choose the wrong magnetic order, or give one to a crystal that really has none."], "caution": "The crystal's structure or ground state is in some doubt; see the notes after the results.", "structure": {"cell": {"a": 6.418, "b": 6.333, "c": 12.581, "beta": 104.83}, "sites": [["Cr", "4e", 0.0399, 0.1494, 0.1014], ["Cr", "4e", 0.4094, 0.5088, 0.1063], ["P", "4e", 0.0737, 0.1306, 0.3771], ["O", "4e", 0.0347, 0.1647, 0.9375], ["O", "4e", 0.055, 0.1713, 0.2587], ["O", "4e", 0.0977, 0.0332, 0.6077], ["O", "4e", 0.3001, 0.0376, 0.4362], ["I", "4e", 0.5026, 0.0289, 0.1599]], "relaxed_in": "r²SCAN+U (U = 1 eV on Cr)", "starting_structure": "a calculated one from the Materials Project"}, "values": {"filled_shells": {"Cr 3d": {"electrons_per_atom": 4.4, "centre_eV": -1.84, "lower_mark_eV": -5.4, "upper_mark_eV": -0.4}, "P 3p": {"electrons_per_atom": 1.0, "centre_eV": -7.75, "lower_mark_eV": -8.7, "upper_mark_eV": -4.4}, "O 2p": {"electrons_per_atom": 5.1, "centre_eV": -5.55, "lower_mark_eV": -8.9, "upper_mark_eV": -2.9}, "I 5p": {"electrons_per_atom": 5.5, "centre_eV": -2.44, "lower_mark_eV": -4.0, "upper_mark_eV": -0.7}}, "shares_within_0.3_eV_of_the_valence_band_top_percent": {"Cr 3d": 59, "I 5p": 31, "O 2p": 4, "the rest": 5}, "shares_within_0.3_eV_of_the_conduction_band_bottom_percent": {"Cr 3d": 72, "O 2p": 10, "I 5p": 8, "P 3p": 1, "the rest": 9}, "shares_of_the_highest_filled_state_percent": {"Cr 3d": 59, "I 5p": 31, "O 2p": 5, "the rest": 5}, "shares_of_the_lowest_empty_state_percent": {"Cr 3d": 73, "O 2p": 9, "I 5p": 6, "P 3p": 1, "the rest": 11}}, "ground_state": {"method": "r²SCAN+U", "program": "our DFT code", "energy_above_hull_meV_per_atom": 24, "magnetic_order": "antiferromagnetic"}, "notes_on_the_results": {"notes": ["The remaining notes are on the crystal's structure and ground state.", "The electrons with a U may settle in several states, and this is the lowest that a search found in this cell."]}, "run_times": {"this_property": ["Our DFT code, r²SCAN+U single point with density of states (64 atoms, 3×3×3 k-mesh, 245-point k-mesh for the density of states, spin-polarised): 16 min on 16 vCPUs (AMD EPYC)."]}}